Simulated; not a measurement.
{"property": "adsorption energy beyond DFT", "adsorbate": "Cl", "adsorbate_name": "chlorine atom", "adsorbate_formula": "Cl", "surface": "bare Ta(110)", "series": ["Adsorption of single atoms on bare Ta(110), changing the element", "Adsorption of Cl on the close-packed faces of bare metals, changing the metal"], "definition": "The energy of the slab with one adsorbate, less those of the relaxed clean slab and the free adsorbate, so that a negative one means binding. It has no zero-point, thermal or spin–orbit term.", "slab": "The slab was cut from the bulk crystal, with 4 atomic layers. The lowest 2 are held at the bulk's places. Its cell has 64 Ta, and one adsorbate on one side, which is 0.81 per nm².", "structures": "A value beyond DFT is from single points on r²SCAN+rVV10's lattice and structures, and not at its own minimum. The structure with the adsorbate is the lowest found in which it stays whole, from poses that learned potentials proposed. It is bonded to 3 Ta of the surface, in a hollow with no atom of the next layer beneath it.", "methods": {"RPA": "Exact exchange and the RPA's correlation on PBEsol's orbitals, with PAW, cutoffs of 570 eV for the orbitals and 200 eV for the response, and the DFT code's own corrections for that cutoff and for the mesh. It takes the whole slab, without spin, in a cell 22 Å high, with a shifted 2×2 mesh, and the free adsorbate in a box, spin-polarised, with 1 unpaired electron. The slab has Fermi–Dirac smearing of 0.1 eV.", "the functionals": "Plane-wave PAW DFT, with a dipole correction and Gaussian smearing of 0.2 eV, extrapolated to none. r²SCAN+rVV10 relaxed the slabs at a cutoff of 570 eV with a shifted 3×3 mesh. rev-vdW-DF2, vdW-DF2 and RPBE each relaxed the lowest structure and its references again, with no search of its own (so a looser form may be lower in it) and with the slab scaled to its own lattice, at 510 eV (570 for vdW-DF2). The free adsorbate is in a box, at Γ with 0.01 eV of smearing. The DFT code's cutoffs are the middle of a smooth edge, and its single points have its search for lower electronic states. The slab's runs have no spin, and that with the adsorbate was tested for a magnetic state."}, "known_errors": {"beyond DFT": "This sort of face and adsorbate is unchecked against measurements. Against 14 measured energies of H, O, I, CH₃, CO and NO on late transition metals, RPA erred by 0.12 eV (6%) on average, which met our marks; r²SCAN+rVV10 erred by 0.54 eV (27%) in the same cases. In tests of convergence alone, a finer mesh or a higher response cutoff moved the RPA by 0.01 eV (1%) on average.", "the functionals": "Against 21 measured energies of atoms, CH₃, CO and NO on late transition metals, most at a higher coverage than ours, r²SCAN+rVV10 failed our check. It missed them by 0.55 eV on average (23% of their mean), always binding too strongly, and changes between like cases by 0.14 eV (38%). The other methods' errors in the energies were 20% in rev-vdW-DF2, 8% in vdW-DF2 and 8% in RPBE. For CO and NO alone r²SCAN+rVV10's error was 51%, and it put CO on another site on 4 of 5 metals where it is measured on top. None of those adsorbates had Cl. Against the RPA on its own structures, on Cu, Ru, Mo and TiN, r²SCAN+rVV10 bound molecules more strongly by 0.42 eV on average (44%, in 38 cases), and atoms and radicals by 0.45 eV (12%, in 17). rev-vdW-DF2 did so by 21% and 13%. In 70 random cases, two searches that were at least as thorough as this one differed by over 0.05 eV in five (by up to 1.2 eV, or about 50%), and in a sixth only one of them found a minimum with the molecule whole. So a lower structure is missed in a few per cent or more. In 25 cases, 1.3 to 2 times the area moved the energy by 0.02 eV on average (1%), and 0.19 at most. On ten metallic faces two more held layers moved CO's and O's energies by 0.06 eV on average (2%), and by 0.13 at most."}, "adsorption_energy_eV": {"RPA": -4.39, "r²SCAN+rVV10": -5.07, "rev-vdW-DF2": -4.77, "vdW-DF2": -4.22, "RPBE": -4.27}, "agreement": "All the methods agree on the sign.", "structure": {"about": "In Å, from the slab's nearest atom, with z along the outward normal.", "cell_ang": [[11.41, 0.0, 0.0], [-3.803, 10.757, 0.0], [0.0, 0.0, 24.0]], "adsorbate": ["Cl 1.21 1.29 1.79"], "nearest_atoms_of_the_slab": ["Ta 0.00 0.00 0.00", "Ta 2.03 2.87 0.00", "Ta 2.95 0.07 -0.01", "Ta -0.92 2.80 -0.03", "Ta 1.02 1.43 -2.23", "Ta 1.03 -2.61 -0.06", "Ta 4.83 2.77 -0.06", "Ta -2.79 0.10 -0.05", "Ta 1.00 5.47 -0.05", "Ta 1.97 -1.25 -2.27"]}, "run_times": ["the RPA on PBEsol's orbitals, in the DFT code, 2 runs (64 to 65 atoms): 235 to 238 s each on one H200.", "the RPA on PBEsol's orbitals, for the free adsorbate, in the DFT code (1 atoms): 16 s on one H200."]}